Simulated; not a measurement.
{"formula": "CeCo3B2", "space_group": "P6/mmm", "property": "the elastic constants, and the bulk, shear and Young's moduli, in HSE06", "method": {"name": "small strains in HSE06, starting from the crystal as relaxed in HSE06", "program": "dft", "run_in": "HSE06", "in_general": "The crystal is relaxed in HSE06, with D3 dispersion if its ground state is in HSE06+D3 or has layers, chains or molecules, and strained slightly along each independent direction, in its magnetic order. Each cell's atoms are relaxed on a coarse k-mesh, and r²SCAN's change of stress on a fine one corrects for that, except in magnetic, correlated or nearly gapless insulators. The moduli are Hill's means at 0 K. The DFT code relaxes the crystal and each strained cell's atoms, and gives the stresses. Our own scripts combine them and fit the constants."}, "caution": "Some of these results are doubtful; see the notes after them.", "values": {"bulk_modulus_in_HSE06_in_GPa": 121, "shear_modulus_in_HSE06_in_GPa": 112, "Young's_modulus_in_HSE06_in_GPa": 256}, "structure": {"cell": {"a": 5.234, "c": 2.948}, "sites": [["Ce", "1a", 0, 0, 0], ["Co", "3g", 0.5, 0, 0.5], ["B", "2c", "1/3", "2/3", 0]], "relaxed_in": "HSE06", "starting_structure": "a measured one from the Crystallography Open Database"}, "notes_on_the_results": {"notes": ["The DFT code strained the relaxed crystal in HSE06. Its largest moment is 1.46 μB. Its stresses are corrected for a coarse k-mesh by runs of r²SCAN. r²SCAN has next to no gap there, so that correction is rough. HSE06 is poor for d metals. In a magnetic alloy or element, HSE06 has several states of the d orbitals, and one of lower symmetry may lie below this one. In our tests in HSE06 one did in four of eight such metals, by 0.04 to 0.21 eV per atom.", "Elastic constants in GPa (atoms relaxed under strains of about 2%, x along a and y in the plane of a and b, averaged over magnetic domains): C₁₁ = 258, C₁₂ = 43.5, C₁₃ = 60.5, C₃₃ = 243, C₄₄ = 129.", "A polycrystal, by Hill's mean: bulk modulus 121 GPa, shear modulus 112 GPa, Young's modulus 256 GPa, Poisson's ratio 0.15.", "With 300 k-points on the coarse mesh in place of 200, the bulk and shear moduli are 116 and 109 GPa, and single strains' stiffnesses move by up to 11%.", "Held at the hybrid's lattice and not its own, and with its atoms relaxed, r²SCAN gives a bulk modulus of 147 GPa and a shear modulus of 105 GPa."], "on_the_method": {"caveats": ["The DFT code strained the relaxed crystal in HSE06. Its largest moment is 1.46 μB. Its stresses are corrected for a coarse k-mesh by runs of r²SCAN.", "With 300 k-points on the coarse mesh in place of 200, the bulk and shear moduli are 116 and 109 GPa, and single strains' stiffnesses move by up to 11%.", "r²SCAN has next to no gap there, so that correction is rough. HSE06 is poor for d metals. In a magnetic alloy or element, HSE06 has several states of the d orbitals, and one of lower symmetry may lie below this one. In our tests in HSE06 one did in four of eight such metals, by 0.04 to 0.21 eV per atom."]}}, "run_times": {"this_calculation": ["r²SCAN relaxation in a fixed cell for the elastic constants, 18 runs (6 atoms, 3,887 k-points, spin-polarised): from 2.0 min (2 steps) to 16 min (3 steps) on 16 vCPUs, summing to 1.9 h.", "HSE06 relaxation in a fixed cell for the elastic constants, 9 runs (6 atoms, 200 k-points, spin-polarised, 3 steps): 5.1 to 40 min each on 16 vCPUs, summing to 1.9 h.", "r²SCAN single point for the elastic constants, 28 runs (6 atoms, spin-polarised): from 24 s (200 k-points) to 59 s (300 k-points) on 4 vCPUs (AMD EPYC), summing to 20 min.", "r²SCAN single point for the elastic constants, 15 runs (6 atoms, 3,887 k-points, spin-polarised): 62 s to 5.3 min each on 16 vCPUs, summing to 35 min.", "HSE06 single point for the elastic constants, 8 runs (6 atoms, 300 k-points, spin-polarised): 5.0 to 14 min each on 16 vCPUs, summing to 76 min.", "Together these used 92 vCPU-hours."]}}